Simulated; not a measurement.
{"formula": "LaAg2BiO2S2", "space_group": "P4mm", "property": "lattice thermal conductivity", "of": {"temperature_K": 300}, "method": {"name": "harmonic phonons by finite displacements in r²SCAN", "program": "Our DFT code for the forces and phonopy 4.13 for the interpolation, with our own scripts for the force constants and sums", "known_error": "In our tests of r²SCAN, 11 of 136 crystals with a measured structure had an imaginary mode, and in 7 crystals whose lowest mode was at 20i to 73i cm⁻¹, VASP's lay within 9 cm⁻¹ of it."}, "notes": ["The vibrations are calculated without spin–orbit coupling, which can shift them with such heavy atoms.", "The remaining notes are on the crystal's structure and ground state.", "r²SCAN puts Cu's and Ag's filled d levels too high, so such a compound's gap is typically 0.6 to 1.1 eV too narrow, and can close.", "With spin–orbit coupling a gap in r²SCAN is usually too narrow, so it needn't be nearer the real one than the gap without."], "caution": "Some of these results are doubtful; see the notes after them.", "values": {"conductivity_W_per_m_K": null}, "structure": {"cell": {"a": 4.009, "c": 9.15}, "sites": [["Ag", "2c", 0.5, 0, 0], ["La", "1a", 0, 0, 0.3606], ["Bi", "1b", 0.5, 0.5, 0.6311], ["O", "2c", 0.5, 0, 0.5055], ["S", "1a", 0, 0, 0.8138], ["S", "1b", 0.5, 0.5, 0.2036]], "relaxed_in": "r²SCAN", "starting_structure": "a calculated one from the Open Quantum Materials Database"}, "ground_state": {"method": "r²SCAN", "program": "our DFT code", "energy_above_hull_meV_per_atom": 48, "magnetic_order": "none"}, "notes_on_the_results": {"notes": ["No conductivity was calculated, since the Boltzmann equation needs every phonon to be real.", "There are imaginary modes at 3 of the 7 wavevectors that were calculated. The lowest calculated mode is 39i cm⁻¹ at A. It has 100% of its kinetic energy on Ag, and moves the atoms mostly perpendicular to c. Ag moves furthest. So the crystal would distort at 0 K, unless zero-point motion prevents it. Heat can make such a structure stable, which harmonic phonons can't show."]}, "run_times": {"this_property": ["Our DFT code, r²SCAN single point, 13 runs (8 atoms, 144 k-points): 13 to 21 s each on 4 vCPUs (AMD EPYC), summing to 3.9 min.", "Our DFT code, r²SCAN single point, 44 runs: from 7 s (16 atoms, 72 k-points) to 35 s (32 atoms, 36 k-points) on 16 vCPUs, summing to 13 min.", "Our DFT code, r²SCAN DFPT permittivity and Born charges with their ground state (8 atoms, 144 k-points, further k-points of its own for the field's response): 24 s on 16 vCPUs (AMD EPYC).", "phonopy, phonon spectrum and thermal properties from given force constants (8 atoms): 2 s on 4 vCPUs (AMD EPYC).", "phonopy, phonon density of states from given force constants (8 atoms): 2 s on 4 vCPUs (AMD EPYC).", "Together these used 3.7 vCPU-hours."]}}